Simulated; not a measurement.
{"formula": "As2SeS2", "space_group": "P2_1/c", "property": "point defect", "of": {"defect": "interstitial Se"}, "method": {"name": "HSE06 supercell at one k-point, with the atoms held where r²SCAN+rVV10 left them after a search in PBEsol, and corrected for its size", "program": "VASP 6.6.1, with our DFT code for the band gap and the permittivities, and pydefect 0.10.1 for the correction", "known_error": "This sort of defect wasn't checked systematically, but donors' levels deeper than 0.1 eV were 0.3 eV from measured ones on average, and anion vacancies' 0.5 eV."}, "notes": ["Charges from +2 to −2 were calculated, in a supercell of 60 atoms whose images lie 9.5 Å apart. There, at one mean-value k-point, away from Γ, VASP relaxed 22 defect structures with PBEsol, and then, with r²SCAN+rVV10, the best at each charge that the defect held. A relaxation stops, often at its first step in the second functional, once it is predicted to gain under 4 meV more in the first or 8 meV in the second, and that gain is counted. One that runs out of steps may have up to 50 meV left. The size correction (after Kumagai and Oba) uses a static permittivity of 7.8 to 15.4 by axis.", "Only its likeliest places were calculated, so a lower one may have been missed. Only the nearest neighbours are listed, so longer bonds may be left out.", "The remaining notes are on the crystal's structure and ground state.", "The gap in r²SCAN+rVV10 is typically 20 to 30% too narrow, by our tests."], "caution": "The crystal's structure or ground state is in some doubt; see the notes after the results.", "structure": {"cell": {"a": 4.483, "b": 9.458, "c": 11.921, "beta": 107.48}, "sites": [["As", "4e", 0.053, 0.1288, 0.2785], ["As", "4e", 0.2881, 0.673, 0.9833], ["Se", "4e", 0.1802, 0.0825, 0.6633], ["S", "4e", 0.0602, 0.7044, 0.5987], ["S", "4e", 0.3688, 0.6313, 0.3831]], "relaxed_in": "r²SCAN+rVV10", "starting_structure": "a calculated one from the Alexandria database"}, "values": {"host_band_gap_eV": 1.79, "stable_charges": [2, 0], "further_charges_may_be_stable": true, "transition_levels": [{"charges": "+2/0", "above_valence_band_eV": 0.21, "below_conduction_band_eV": 1.58}]}, "ground_state": {"method": "r²SCAN+rVV10", "program": "our DFT code", "energy_above_hull_meV_per_atom": 20, "magnetic_order": "none"}, "notes_on_the_results": {"notes": ["VASP then ran HSE06 on four of the defect's structures and on the perfect cell, with the atoms held. Those are the states that were stable in r²SCAN or might become so, and the hybrid hasn't tested any other charge. The valence-band top is the perfect cell's highest level, moved by r²SCAN's step from its k-point to the true top, and the gap of 1.8 eV is HSE06's by our DFT code.", "As the Fermi level rises through the gap, the defect's charge goes from +2 to 0. (+2/0) lies 0.21 eV above the valence-band top and 1.58 eV below the conduction-band bottom. It takes more than one electron at once, but there the charge +1 lies 0.08 eV higher, so near that a negative U isn't shown. No negative state was found to be stable in the gap (though the crossing (0/−2) lies only 0.21 eV inside the conduction band).", "Counting from the valence-band top, the study from r²SCAN+rVV10's energies, in the same gap, has (+2/+1) at 0.27 eV; (+1/0) at 0.29 eV. Not all of that study's levels are settled.", "At a charge of 0, it has 1 S at 2.17 Å and 1 As at 2.41 Å, and one S atom has moved 1.5 Å away from it. At a charge of +2, it has 1 S at 2.29 Å and 1 As at 2.43 Å, and one S atom has moved 1.7 Å away from it.", "At a charge of −2 at least one starting structure didn't settle, or rearranged the whole cell, and is left out. That near the valence-band top, and at so high a charge, (+2/0) may not lie in the gap at all, given the error of the correction for the cell's size. Not every starting structure settled in the search for a distortion that traps a hole at a charge of −2, so a lower state at a charge of −1 may have been missed.", "The remaining notes are on the crystal's structure and ground state.", "The crystal lies 20 meV per atom above another structure of this formula, one from our own calculations in space group P2_1/c too but with its atoms arranged differently."]}, "run_times": {"this_property": ["Our DFT code, r²SCAN single point, 2 runs (20 atoms): 12 s (20 k-points) and 32 s (84 k-points) on 4 vCPUs (Intel Xeon 6975P-C).", "Our DFT code, r²SCAN single point with band energies, 2 runs (20 atoms, 20 k-points): 24 s (bands at 19 k-points) and 32 s (bands at 63 k-points) on 4 vCPUs.", "Our DFT code, r²SCAN single point with band energies (20 atoms, 48 k-points, bands at 4 k-points): 7 s on 16 vCPUs (AMD EPYC).", "Our DFT code, HSE06 single point with band energies (20 atoms, 45 k-points, bands at 2 k-points): 4.6 min on 32 vCPUs (AMD EPYC).", "Our DFT code, r²SCAN DFPT Γ-point phonons, permittivity and Born charges with their ground state (20 atoms, 48 k-points, further k-points of its own for the field's response): 8 s on one H100 GPU.", "pydefect, finite-size charge corrections, 20 runs: 2 to 3 s each on 4 vCPUs, summing to 46 s.", "Its runs, timed or not, include those on the perfect crystal, and the semilocal search for the defect's structures."]}}